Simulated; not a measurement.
{"formula": "Na6CdI8", "space_group": "Fm-3m", "property": "orbital make-up of the electronic states", "method": {"name": "r²SCAN+rVV10, with Löwdin's projections of the states", "program": "our DFT code", "known_error": "In our tests on 61 crystals, our DFT code and VASP agreed within 0.05 eV on a centre and 1 point on a share nine times in ten, but another choice of orbitals often changes a share by 10 to 60% of itself, and typically moves a centre by 0.1 eV, or by 0.3 for an early metal's d and 0.7 for a metal's p."}, "notes": ["Our DFT code projects the states on free atoms' orbitals, made orthogonal by Löwdin's method, and our own script averages over energy, so counts and shares are approximate.", "A shell's centre is the mean energy of the middle 80% of its filled states, over all its element's atoms, and its marks are the means around their 10% and 90% points. Its count includes its share of the bonds, so a formally empty shell has one too.", "In our tests against measurement (in arXiv:1505.05245 and arXiv:2007.11150), r²SCAN put the d states of Zn and Cd 1.6 to 3.2 eV too high.", "Energies are from the valence-band top, and states are counted down to −17 eV. A shell may have gaps between its marks, so its centre is a mean and needn't be a level. Weight in a distant band can pull a mark far out, and the centre too.", "The shares of the highest filled and the lowest empty state are means over any states that are degenerate with them. Those within 0.3 eV can differ, since a flatter band nearby can outweigh that state.", "These states are calculated without spin–orbit coupling, which would split I 5p.", "The remaining notes are on the crystal's structure and ground state.", "The gap of a halide in r²SCAN+rVV10 is typically 25 to 35% too narrow, by our tests.", "With spin–orbit coupling a gap in r²SCAN+rVV10 is usually too narrow, so it needn't be nearer the real one than the gap without."], "caution": "Some of these results are doubtful; see the notes after them.", "values": {"filled_shells": {"Cd 4d": {"electrons_per_atom": 10.0, "centre_eV": -7.38, "lower_mark_eV": -7.4, "upper_mark_eV": -7.4}, "I 5p": {"electrons_per_atom": 5.7, "centre_eV": -1.03, "lower_mark_eV": -2.1, "upper_mark_eV": -0.2}}, "shares_within_0.3_eV_of_the_valence_band_top_percent": {"I 5p": 98, "Cd 4d": 1, "the rest": 1}, "shares_within_0.3_eV_of_the_conduction_band_bottom_percent": {"I 5p": 31, "the rest": 69}, "shares_of_the_highest_filled_state_percent": {"I 5p": 97, "Cd 4d": 2}, "shares_of_the_lowest_empty_state_percent": {"I 5p": 29, "the rest": 71}}, "structure": {"cell": {"a": 12.705}, "sites": [["Na", "24d", 0, 0.25, 0.25], ["Cd", "4a", 0, 0, 0], ["I", "8c", 0.25, 0.25, 0.25], ["I", "24e", 0.2386, 0, 0]], "relaxed_in": "r²SCAN+rVV10", "starting_structure": "a calculated one, made by putting other elements into a structure from the Materials Project or the Crystallography Open Database and relaxing it with the learned potential PET-OMat"}, "ground_state": {"method": "r²SCAN+rVV10", "program": "our DFT code", "energy_above_hull_meV_per_atom": 7, "magnetic_order": "none"}, "notes_on_the_results": {"notes": ["The rest of the states lies in shells that aren't named, such as most elements' outer s, or in no orbital, as between the atoms. At the conduction-band bottom it is so large that the named shells are a poor description. Most metals' empty p shells aren't projected on, so their neighbours' counts and shares take in part of that weight."]}, "run_times": {"this_property": ["Our DFT code, r²SCAN+rVV10 single point with density of states (15 atoms, 4×4×4 k-mesh, 8×8×8 k-mesh for the density of states): 21 s on 16 vCPUs (AMD EPYC)."]}}